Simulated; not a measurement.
{"film": "hydrogenated amorphous silicon carbonitride (SiCN:H) with 39% H", "guest": "Be", "charge": "0", "method": "Plane-wave PAW DFT in our DFT code, at Γ, in fixed periodic cells with one added atom of the guest. Many starts were proposed by a learned potential, and r²SCAN found every structure here, with a cutoff of 330 eV, coarse grids and a held total spin. Energies are single points at those structures, with a free spin and the program's search for lower electronic states, in r²SCAN, r²SCAN+rVV10 and PBEsol at 570 eV, and in HSE06 and DD-PBE0 at 510 eV. (The cutoffs are smooth, and the program's warnings quote their upper ends, 10% higher.) Another method may prefer another site, spin or path than r²SCAN's. DD-PBE0 is PBE0 with 1/ε∞ of exact exchange, here 0.3. A full shell with a wide gap was tested for a magnetic state only in r²SCAN. There is no spin–orbit coupling, and no thermal or zero-point term. A cell's highest filled and lowest empty Kohn–Sham levels are given where they lie at the guest, shifted for its images, which can put them outside the gap.", "cells": "The film is modelled by 5 periodic cells, with no surface, which were chosen from 12 for a low energy and a wide gap. Each was built from chosen groups, with no dangling bond, by Wooten, Winer and Weaire's bond switching on our own rough springs, at a chosen 1.9 g/cm³, so its chemistry is assumed, and a deposited film has more defects. The learned potential PET-MAD-S 1.6 then relaxed each, with or without a brief anneal, and kept whichever of 50 or more local disturbances lowered it, and r²SCAN+rVV10 relaxed it to zero stress. This record uses 4 of them.", "check_against_measurements": "This film and charge haven't been checked. In the method's main check, which it missed, singly charged ions' barriers in SiO₂ and As₂Se₃ were about a quarter too low. Six looser comparisons were from 56% too low to 31% too high, and four disputed or doubtful measurements were missed by factors of 2 to 9.", "known_errors": "Cells' barriers scatter by a median 21% of their mean. A missed chain leaves a barrier too high, and a missed site too low. Searched twice as hard from another seed, 11 barriers under 2.8 eV moved by a mean of 7% (37% at worst). Higher ones are usually too high: 11 moved by a mean of 12% (39% at worst), mostly downwards. The RPA, at r²SCAN's structures, differed from 113 full shells' barriers by a mean of 4%, and VASP's r²SCAN from 14 barriers by 1%. In cells four times as large, 9 barriers at charge +1 moved by a mean of 1.4%, and 3 other saddles weren't found again. Real films have rarer and deeper traps, and other defects, than a few small cells do.", "film_alone": {"atoms_in_a_cell": {"Si": 36, "N": 22, "C": 28, "H": 54}, "density_g_per_cm3": 1.89, "r²SCAN_permittivity_at_Γ_as_a_median_of_three_cells": {"static": 4.92, "optical": 3.31}, "gap_at_Γ_eV": {"r²SCAN": 4.04, "r²SCAN+rVV10": 3.95, "PBEsol": 3.52, "HSE06": 4.76, "DD-PBE0": 5.89}}, "definitions": "A cell's barrier is the highest top on the lowest chain of hops found that takes the guest from its lowest site to a site at least 10 Å away, and counts from the lowest site. The search, in r²SCAN, pulled the guest from the low sites in many directions, ran elastic bands between some of them, converged the saddles that mattered, and relaxed to both sides of each. The other methods were run only at the first site and r²SCAN's one or two highest tops, so they can miss their own highest. It's that atom's own barrier, with no field and no other defect. The charge is the whole cell's, and the barrier has no correction for its images. The film's strain energy is that of its atoms as they stand, with the guest taken away, over the untouched film. Its lasting change compares the last site with the first, each emptied and relaxed. Two of the film's atoms count as bonded up to 0.33 Å over their covalent radii's sum, unless both are Si, Ge, B or P and they share two or more N, O or C neighbours. A bond is listed as broken or made only if their distance also changes by over 0.5 Å, and a metal's contacts with metals, Si or Ge aren't listed.", "this_charge's_mean_energy_over_the_stablest_at_mid-gap_eV": {"r²SCAN": 0.0, "HSE06": 0.0}, "mean_barrier_eV": {"r²SCAN": 3.72, "r²SCAN+rVV10": 3.69, "PBEsol": 3.28, "HSE06": 3.75, "DD-PBE0": 3.82}, "methods_spread_percent_of_r²SCAN's": 15, "methods_agree_on_the_cells'_order": true, "rates": {"about": "log₁₀ of the rate a second of such a move, from each method's mean barrier, with an assumed prefactor of 10¹³ a second, no field, and the film and the charge unchanged. An error of 0.2 eV is 1.5 powers of ten at 400 °C.", "100 °C": {"r²SCAN": -37.2, "r²SCAN+rVV10": -36.8, "PBEsol": -31.3, "HSE06": -37.6, "DD-PBE0": -38.6, "r²SCAN's_slowest_and_fastest_cells": [-40.6, -32.9]}, "400 °C": {"r²SCAN": -14.9, "r²SCAN+rVV10": -14.6, "PBEsol": -11.6, "HSE06": -15.1, "DD-PBE0": -15.6, "r²SCAN's_slowest_and_fastest_cells": [-16.7, -12.4]}}, "by_cell": {"cell 1": {"search": "13 paths that a learned potential proposed, 200 pulls (59 of them drawing together atoms of the film that had lost a bond) and 15 bands met 155 sites and 50 converged saddles, in 15,293 force calls, of which the last 7,315 gained little or nothing.", "barrier_eV": {"r²SCAN": 3.77, "r²SCAN+rVV10": 3.76, "PBEsol": 3.33, "HSE06": 3.8, "DD-PBE0": 3.87}, "r²SCAN": {"lowest_site": {"film's_bonds_changed": {"broken": {"N–H": 1}}, "neighbours_Å": "H 1.36, N 1.60, N 1.77", "guest's_Bader_charge_e": 1.7, "cell's_moment_μB": 0, "film's_strain_energy_eV": 5.07, "atoms_within_3.6_Å_of_the_guest_xyz": "H -0.34 1.31 0.16; N -0.92 -1.25 -0.39; N 1.70 -0.45 0.19; H 2.18 0.44 0.37; H -1.68 0.53 1.83; Si 2.03 -0.99 -1.51; Si -0.11 -2.74 -0.19; N 1.40 0.36 -2.44; Si -1.95 -1.27 -1.75; Si 2.19 -1.70 1.36; H -1.25 1.53 -2.57; C 0.80 -2.90 1.44; H -2.76 -0.04 -1.89; H -1.14 3.06 -0.74; C 1.25 -2.75 -1.61; C -2.15 0.16 2.73; N -0.84 -1.40 -3.14; H 0.95 3.20 1.27"}, "highest_top": {"distance_from_the_lowest_site_Å": 3.6, "film's_bonds_changed_since_then": {"broken": {"C–H": 2}, "made": {"N–H": 1, "H–H": 1}}, "neighbours_Å": "H 1.48, H 1.51, N 1.74, C 1.83, Si 2.28", "guest's_Bader_charge_e": 1.7, "cell's_moment_μB": 0, "highest_filled_level": {"over_the_film's_valence_edge_eV": 0.06, "share_on_the_guest": 0.03}, "film's_strain_energy_eV": 6.32, "atoms_within_3.6_Å_of_the_guest_xyz": "H 0.33 -0.39 1.39; H 1.06 -0.02 1.07; N -0.51 1.39 -0.91; C -0.81 -1.22 -1.10; H -1.52 1.41 -0.71; Si -0.35 0.08 -2.25; H -0.85 1.69 1.27; H -1.69 0.15 1.55; H -1.89 -1.33 -0.93; C 2.48 0.39 0.18; C -1.55 1.17 1.93; Si 2.37 -1.08 -0.95; C 1.46 -0.31 -2.49; N 1.51 -2.54 -0.29; Si 0.10 -2.79 -1.35; H 2.97 0.14 1.13; Si 0.00 3.05 -1.32; H 2.10 0.54 -2.70; H 0.61 0.32 3.45"}, "hops": [{"top_eV": 2.43, "neighbours_at_the_top_Å": "H 1.54, H 1.56, N 1.68, C 1.87, Si 2.27", "next_site_eV": 1.19, "neighbours_there_Å": "H 1.36, N 1.71, C 1.79, Si 2.31", "guest_moves_Å": 2.2, "film's_largest_move_Å": 2.3, "lesser_sites_passed": 1}, {"top_eV": 3.77, "neighbours_at_the_top_Å": "H 1.48, H 1.51, N 1.74, C 1.83, Si 2.28", "next_site_eV": 1.27, "neighbours_there_Å": "H 1.37, N 1.74, C 1.75", "guest_moves_Å": 3.0, "film's_largest_move_Å": 2.3, "lesser_sites_passed": 5}, {"top_eV": 3.35, "neighbours_at_the_top_Å": "H 1.39, H 1.41, N 1.73, C 1.98, Si 2.42", "next_site_eV": 0.48, "neighbours_there_Å": "H 1.36, N 1.62, N 1.84, C 1.92", "guest_moves_Å": 2.6, "film's_largest_move_Å": 1.8, "lesser_sites_passed": 1}, {"top_eV": 1.7, "neighbours_at_the_top_Å": "H 1.33, N 1.54, C 2.04, Si 2.54", "next_site_eV": 0.56, "neighbours_there_Å": "N 1.60, N 1.61", "guest_moves_Å": 3.9, "film's_largest_move_Å": 4.3, "lesser_sites_passed": 1}, {"top_eV": 3.08, "neighbours_at_the_top_Å": "H 1.41, H 1.48, N 1.63", "next_site_eV": 1.53, "neighbours_there_Å": "H 1.36, N 1.76, C 1.81, Si 2.24", "guest_moves_Å": 3.2, "film's_largest_move_Å": 4.2, "lesser_sites_passed": 4}, {"top_eV": 3.04, "neighbours_at_the_top_Å": "H 1.52, H 1.53, N 1.70, C 1.82, Si 2.22", "next_site_eV": 1.64, "neighbours_there_Å": "N 1.70, C 1.77, C 1.97", "guest_moves_Å": 3.9, "film's_largest_move_Å": 3.3, "lesser_sites_passed": 4}], "film's_bonds_changed_at_the_end": {"broken": {"C–H": 2}, "made": {"N–H": 1, "H–H": 1}}, "lasting_change_in_the_film_eV": 0.0}}, "cell 2": {"search": "8 paths that a learned potential proposed, 183 pulls (43 of them drawing together atoms of the film that had lost a bond) and 17 bands met 164 sites and 30 converged saddles, in 11,979 force calls, of which the last 7,366 gained little or nothing.", "barrier_eV": {"r²SCAN": 3.97, "r²SCAN+rVV10": 3.96, "PBEsol": 3.46, "HSE06": 3.95, "DD-PBE0": 4.01}, "r²SCAN": {"lowest_site": {"film's_bonds_changed": {"broken": {"N–H": 1}}, "neighbours_Å": "H 1.37, N 1.59, N 1.80", "guest's_Bader_charge_e": 1.7, "cell's_moment_μB": 0, "film's_strain_energy_eV": 5.23, "atoms_within_3.6_Å_of_the_guest_xyz": "H -0.22 -0.90 -1.01; N 0.16 1.57 -0.20; N 0.10 -0.67 1.67; H -0.85 -1.00 1.86; H -2.26 0.45 -0.19; H 2.38 -1.19 -0.21; H -2.61 -0.94 0.84; Si 1.13 2.53 0.86; C -2.82 0.12 0.68; H -0.25 -2.89 -0.14; Si 1.12 -2.13 1.68; Si 0.45 0.59 2.85; Si -0.56 2.56 -1.37; N 1.81 1.35 1.99; H 2.65 0.85 -1.29; C 2.61 -1.41 0.84; C -0.12 -3.20 0.90; H -1.04 -2.91 1.42; N -1.16 1.10 3.11; Si 3.12 0.17 1.78"}, "highest_top": {"distance_from_the_lowest_site_Å": 7.9, "film's_bonds_changed_since_then": {"broken": {"Si–H": 1}, "made": {"N–H": 1}}, "neighbours_Å": "H 1.35, H 1.38, H 1.81, C 1.86", "guest's_Bader_charge_e": 1.63, "cell's_moment_μB": 0, "lowest_empty_level": {"over_the_film's_valence_edge_eV": 3.71, "share_on_the_guest": 0.16}, "film's_strain_energy_eV": 5.68, "atoms_within_3.6_Å_of_the_guest_xyz": "H 1.23 -0.32 -0.44; H -1.20 0.22 0.64; H -0.91 -0.50 -1.49; C -1.67 -0.06 -0.81; Si -0.54 -1.01 1.91; H 1.28 1.66 -0.93; C -1.03 -2.44 0.73; H -0.28 -2.10 -1.94; Si -2.51 -1.60 -0.13; H 2.08 1.33 1.75; C 1.05 2.74 -0.88; Si -0.06 -3.05 -0.83; H -0.25 2.77 1.54; H -1.80 -0.68 2.63; Si -2.51 0.90 -2.14; H -0.34 1.18 -3.24; H 2.14 -1.24 -2.49; Si 0.99 3.29 0.90"}, "hops": [{"top_eV": 3.69, "neighbours_at_the_top_Å": "H 1.65, N 1.66, H 1.68, H 1.73, C 2.29", "next_site_eV": 1.17, "neighbours_there_Å": "H 1.35, C 1.72, N 1.76", "guest_moves_Å": 3.9, "film's_largest_move_Å": 2.4, "lesser_sites_passed": 1}, {"top_eV": 3.21, "neighbours_at_the_top_Å": "H 1.44, H 1.49, N 1.74, C 1.94", "next_site_eV": 1.05, "neighbours_there_Å": "H 1.37, C 1.71, N 1.74", "guest_moves_Å": 2.4, "film's_largest_move_Å": 2.1, "lesser_sites_passed": 3}, {"top_eV": 2.99, "neighbours_at_the_top_Å": "H 1.39, H 1.43, H 1.53, C 1.73, C 1.88, Si 2.30", "next_site_eV": 1.63, "neighbours_there_Å": "H 1.34, H 1.60, C 1.71", "guest_moves_Å": 3.3, "film's_largest_move_Å": 1.9, "lesser_sites_passed": 1}, {"top_eV": 3.97, "neighbours_at_the_top_Å": "H 1.35, H 1.38, H 1.81, C 1.86", "next_site_eV": 1.82, "neighbours_there_Å": "H 1.36, C 1.71, H 1.72", "guest_moves_Å": 3.9, "film's_largest_move_Å": 2.1, "lesser_sites_passed": 5}, {"top_eV": 3.19, "neighbours_at_the_top_Å": "H 1.41, H 1.47, C 1.74, H 1.77, C 1.91", "next_site_eV": 1.65, "neighbours_there_Å": "H 1.34, C 1.67", "guest_moves_Å": 2.1, "film's_largest_move_Å": 2.3, "lesser_sites_passed": 1}, {"top_eV": 3.13, "neighbours_at_the_top_Å": "H 1.38, H 1.42, H 1.52, Si 2.12", "next_site_eV": 2.06, "neighbours_there_Å": "H 1.35, H 1.53, Si 2.23", "guest_moves_Å": 4.3, "film's_largest_move_Å": 2.1, "lesser_sites_passed": 5}], "film's_bonds_changed_at_the_end": {"broken": {"Si–H": 1}, "made": {"N–H": 1}}, "lasting_change_in_the_film_eV": 0.0}}, "cell 3": {"search": "7 paths that a learned potential proposed, 202 pulls (65 of them drawing together atoms of the film that had lost a bond) and 14 bands met 155 sites and 30 converged saddles, in 12,222 force calls, of which the last 7,715 gained little or nothing.", "barrier_eV": {"r²SCAN": 3.73, "r²SCAN+rVV10": 3.7, "PBEsol": 3.25, "HSE06": 3.76, "DD-PBE0": 3.85}, "r²SCAN": {"lowest_site": {"film's_bonds_changed": {"broken": {"Si–C": 1, "N–H": 1}, "made": {"Si–H": 1}}, "neighbours_Å": "N 1.57, N 1.74, C 1.75", "guest's_Bader_charge_e": 1.72, "cell's_moment_μB": 0, "film's_strain_energy_eV": 4.79, "atoms_within_3.6_Å_of_the_guest_xyz": "N 1.16 -1.02 0.28; N -0.57 0.75 -1.46; C -1.08 0.69 1.18; Si -1.64 1.61 -0.27; Si 2.52 -0.02 0.09; C 1.96 1.67 -0.53; Si -1.82 -0.84 1.81; Si 0.89 1.63 -2.13; Si 1.00 -2.22 1.48; N -0.68 -2.21 2.01; Si -2.11 0.24 -2.23; Si -0.58 1.92 2.37; H -3.14 -0.64 -0.05; H 0.68 -2.54 -1.86; H -0.78 -3.16 -0.39; N -2.98 -1.34 0.66; N -3.10 0.91 -0.96; H 3.25 0.14 1.36; N 0.15 3.19 1.52"}, "highest_top": {"distance_from_the_lowest_site_Å": 10.8, "film's_bonds_changed_since_then": {"broken": {"Si–N": 1, "Si–H": 1, "C–H": 1}, "made": {"Si–H": 1, "Si–C": 1, "N–H": 1}}, "neighbours_Å": "H 1.46, N 1.57, H 1.65", "guest's_Bader_charge_e": 1.71, "cell's_moment_μB": 0, "film's_strain_energy_eV": 5.95, "atoms_within_3.6_Å_of_the_guest_xyz": "H 0.58 -0.57 1.22; N -0.40 1.43 -0.51; H -1.15 -1.15 0.29; C -1.41 -1.07 -0.79; Si 0.89 1.40 -1.59; H -2.13 -0.27 -0.93; N 2.17 0.72 -0.61; Si 0.61 0.45 2.43; Si -0.57 2.54 0.72; Si -0.37 -1.28 -2.37; H -1.26 -1.94 1.56; N 0.78 2.01 1.78; H 2.59 -0.09 -1.09; H -1.92 -2.04 -0.85; C 0.51 0.22 -2.95; C -1.11 0.35 3.14; N 0.65 -2.66 -2.06; Si -2.00 -1.24 2.62; N -2.11 2.45 1.55; H -1.56 2.22 -2.36"}, "hops": [{"top_eV": 2.82, "neighbours_at_the_top_Å": "H 1.54, N 1.56, N 1.73, H 1.76", "next_site_eV": 0.34, "neighbours_there_Å": "H 1.37, N 1.60, N 1.75", "guest_moves_Å": 3.6, "film's_largest_move_Å": 3.4, "lesser_sites_passed": 1}, {"top_eV": 2.9, "neighbours_at_the_top_Å": "H 1.44, H 1.49, N 1.59", "next_site_eV": 1.96, "neighbours_there_Å": "N 1.60, C 1.83", "guest_moves_Å": 2.8, "film's_largest_move_Å": 4.5, "lesser_sites_passed": 1}, {"top_eV": 3.01, "neighbours_at_the_top_Å": "H 1.48, H 1.50, C 1.81", "next_site_eV": 1.99, "neighbours_there_Å": "H 1.34, C 1.65", "guest_moves_Å": 1.6, "film's_largest_move_Å": 3.9, "lesser_sites_passed": 1}, {"top_eV": 2.72, "neighbours_at_the_top_Å": "H 1.38, H 1.44, C 1.71", "next_site_eV": 1.8, "neighbours_there_Å": "H 1.32, C 1.67", "guest_moves_Å": 2.2, "film's_largest_move_Å": 2.5, "lesser_sites_passed": 1}, {"top_eV": 3.15, "top_is": "the highest point of a pull or a band, as no saddle converged", "neighbours_at_the_top_Å": "H 1.35, N 1.58, H 1.79, H 1.85", "next_site_eV": 0.88, "neighbours_there_Å": "N 1.60, C 1.75, N 1.78", "guest_moves_Å": 2.3, "film's_largest_move_Å": 4.7, "lesser_sites_passed": 3}, {"top_eV": 3.73, "neighbours_at_the_top_Å": "H 1.46, N 1.57, H 1.65", "next_site_eV": 1.8, "neighbours_there_Å": "H 1.61, N 1.63, N 1.64, N 1.67", "guest_moves_Å": 3.2, "film's_largest_move_Å": 1.1, "lesser_sites_passed": 2}], "film's_bonds_changed_at_the_end": {"broken": {"Si–N": 1, "Si–H": 1, "C–H": 1}, "made": {"Si–H": 1, "Si–C": 1, "N–H": 1}}, "lasting_change_in_the_film_eV": -1.22}}, "cell 4": {"search": "5 paths that a learned potential proposed, 204 pulls (10 of them drawing together atoms of the film that had lost a bond) and 10 bands met 128 sites and 29 converged saddles, in 11,249 force calls, of which the last 7,173 gained little or nothing.", "barrier_eV": {"r²SCAN": 3.4, "r²SCAN+rVV10": 3.36, "PBEsol": 3.06, "HSE06": 3.49, "DD-PBE0": 3.56}, "r²SCAN": {"lowest_site": {"film's_bonds_changed": {"broken": {"N–H": 1}}, "neighbours_Å": "H 1.37, N 1.57, N 1.73", "guest's_Bader_charge_e": 1.69, "cell's_moment_μB": 0, "film's_strain_energy_eV": 5.15, "atoms_within_3.6_Å_of_the_guest_xyz": "H -1.15 0.00 0.75; N 1.00 -1.12 -0.46; N 0.48 1.50 -0.73; H 0.08 2.20 -0.11; Si 2.05 -0.64 -1.73; Si -0.64 1.68 -2.22; H -0.89 0.69 2.65; Si 1.19 -2.70 0.22; Si 2.28 1.86 -0.66; H -0.42 2.62 1.48; H -1.58 -2.16 -1.51; H 0.96 -1.78 2.40; H -2.21 2.24 -0.41; H 1.54 1.05 2.61; C -1.37 0.18 -3.11; N 3.20 0.47 -1.09; N 1.50 0.27 -3.15; C 0.64 -2.78 2.05; H -0.45 -2.77 2.12; C -1.90 2.73 -1.34"}, "highest_top": {"distance_from_the_lowest_site_Å": 4.5, "film's_bonds_changed_since_then": {"broken": {"C–H": 2}, "made": {"N–H": 1}}, "neighbours_Å": "H 1.40, H 1.50, C 1.64, N 1.72", "guest's_Bader_charge_e": 1.65, "cell's_moment_μB": 0, "highest_filled_level": {"over_the_film's_valence_edge_eV": 1.03, "share_on_the_guest": 0.1}, "film's_strain_energy_eV": 5.94, "atoms_within_3.6_Å_of_the_guest_xyz": "H 1.21 0.65 0.26; H 0.80 1.16 -0.48; C 0.62 -0.20 1.51; N -0.64 -1.05 -1.20; H 1.05 0.59 2.13; Si -0.29 -2.74 -0.61; H -2.74 0.20 0.71; Si 0.80 -1.91 1.99; Si -2.40 -0.74 -1.48; Si 0.14 -1.02 -2.82; C -2.98 -0.80 0.33; H 2.37 -0.96 -1.79; C -0.58 -2.87 1.18; C 1.97 -0.56 -2.72; N 1.41 -2.92 -1.09; H 2.12 0.52 -2.69; N -2.59 0.85 -2.16; H 0.13 2.63 2.40; Si -2.38 -2.19 1.55"}, "hops": [{"top_eV": 1.98, "neighbours_at_the_top_Å": "H 1.33, N 1.53, Si 2.61", "next_site_eV": 1.01, "neighbours_there_Å": "H 1.35, N 1.65, N 1.78", "guest_moves_Å": 2.7, "film's_largest_move_Å": 4.5, "lesser_sites_passed": 1}, {"top_eV": 3.39, "neighbours_at_the_top_Å": "H 1.38, H 1.43, N 1.63", "next_site_eV": 1.34, "neighbours_there_Å": "H 1.37, C 1.76, N 1.79", "guest_moves_Å": 2.2, "film's_largest_move_Å": 3.0, "lesser_sites_passed": 2}, {"top_eV": 3.4, "neighbours_at_the_top_Å": "H 1.40, H 1.50, C 1.64, N 1.72", "next_site_eV": 1.34, "neighbours_there_Å": "H 1.37, C 1.76, N 1.79", "guest_moves_Å": 0.0, "film's_largest_move_Å": 3.0, "lesser_sites_passed": 3}, {"top_eV": 2.27, "neighbours_at_the_top_Å": "H 1.32, C 1.68", "next_site_eV": 1.63, "neighbours_there_Å": "H 1.37, N 1.76, C 1.78", "guest_moves_Å": 3.3, "film's_largest_move_Å": 5.0}, {"top_eV": 3.1, "neighbours_at_the_top_Å": "H 1.43, H 1.49, N 1.64, C 1.72", "next_site_eV": 0.5, "neighbours_there_Å": "H 1.37, N 1.62, N 1.76", "guest_moves_Å": 3.5, "film's_largest_move_Å": 3.0, "lesser_sites_passed": 3}, {"top_eV": 2.18, "neighbours_at_the_top_Å": "N 1.64, N 1.68, N 2.26", "next_site_eV": 1.9, "neighbours_there_Å": "N 1.64, N 1.76, N 1.82", "guest_moves_Å": 0.7, "film's_largest_move_Å": 4.5}], "film's_bonds_changed_at_the_end": {"broken": {"N–H": 2}, "made": {"N–H": 1, "H–H": 1}}, "lasting_change_in_the_film_eV": 5.08}}}, "doubts": ["Some of these results are doubtful; see the notes after them."], "notes_on_the_results": {"doubts": ["In cell 1 a clearly lower chain also goes 10 Å, but was followed only as far as a shallow site, so the barrier may be too high.", "In cell 3 the guest leaves the film damaged, so a lower way probably exists, which may be a collective one.", "In cell 4 the guest leaves the film damaged, so a lower way probably exists, which may be a collective one.", "In the single step over the highest top in cell 4, one of the film's atoms moves 2.4 Å, and the guest only 0.3 Å. That may be what frees the guest, or a lower chain may avoid it."]}, "run_times": ["further relaxations at one charge, in r²SCAN at the searches' cutoff, in our DFT code, 4 runs (141 atoms): 1,024 to 2,436 s each on 8 vCPUs (AMD EPYC, Intel Xeon).", "a stretch of the search for hops, in r²SCAN at the searches' cutoff, in our DFT code, 14 runs (141 atoms): 197 to 8,691 s each on 16 vCPUs (AMD EPYC, AMD EPYC 9755, Intel Xeon).", "searches for saddles and their ends with a learned potential, and not DFT, 8 runs (141 atoms): 300 to 898 s each on one shared H100.", "saddles from proposed paths, in r²SCAN at the searches' cutoff, in our DFT code, 4 runs (141 atoms): 2,492 to 9,367 s each on 8 vCPUs (AMD EPYC, Intel Xeon).", "bands that could complete a lower chain, in r²SCAN at the searches' cutoff, in our DFT code, 4 runs (141 atoms): 15 to 77 s each on one H100.", "single points in r²SCAN, with the search for lower states, in our DFT code, 14 runs (140 to 141 atoms): 126 to 609 s each on 8 vCPUs (AMD EPYC, Intel Xeon).", "single points in r²SCAN, then r²SCAN+rVV10, then PBEsol, with the search for lower states, in our DFT code, 9 runs (141 atoms): 46 to 207 s each on 8 vCPUs (AMD EPYC, Intel Xeon).", "single points in HSE06, then DD-PBE0, with the search for lower states, in our DFT code, 9 runs (141 atoms): 15 to 32 s each on one H100.", "relaxations of the film with the guest taken out, in r²SCAN at the searches' cutoff, in our DFT code, 4 runs (140 atoms): 204 to 385 s each on 4 vCPUs (AMD EPYC, Intel Xeon)."]}